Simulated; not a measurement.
{"formula": "Zr4As3P", "space_group": "P-3m1", "property": "Bader charges", "method": {"name": "r²SCAN, with Bader's analysis of the density", "program": "our DFT code", "known_error": "In our tests on over 100 crystals, our DFT code's and VASP's mean charges of an element differed by 0.01 e in the median, and by about 0.3 e at most, in perchlorates, where our DFT code's match a calculation with all the electrons."}, "notes": ["Sites are numbered by element in the order of the structure's list, and are given only where an element's atoms differ by 0.05 e or more.", "A Bader charge is not an oxidation state: in a salt it's usually smaller, and in an alloy it also counts how the atoms share the space.", "Our own script averages the atoms' charges, and gives any maximum of the density on a bond between two like atoms of a non-metal or metalloid to those atoms.", "Electrons between the atoms, as in an electride, count as an atom's unless the density has a maximum there."], "structure": {"cell": {"a": 3.793, "c": 12.826}, "sites": [["Zr", "2d", "1/3", "2/3", 0.1192], ["Zr", "2d", "1/3", "2/3", 0.3905], ["As", "1a", 0, 0, 0], ["As", "2d", "1/3", "2/3", 0.7467], ["P", "1b", 0, 0, 0.5]], "relaxed_in": "r²SCAN", "starting_structure": "a calculated one from the Open Quantum Materials Database"}, "values": {"mean_charges_e": {"Zr": 1.67, "As": -1.59, "P": -1.89}, "charges_of_unlike_sites_e": {"As1": -1.74, "As2": -1.51}, "mean_basin_volumes_Å3": {"Zr": 14.3, "As": 26.3, "P": 23.7}}, "ground_state": {"method": "r²SCAN", "program": "our DFT code", "energy_above_hull_meV_per_atom": 1, "magnetic_order": "none"}, "run_times": {"this_property": ["Our DFT code, r²SCAN single point with Bader charges (8 atoms, 676 k-points): 22 s on 4 vCPUs (AMD EPYC)."]}}